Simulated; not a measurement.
{"formula": "Ba8ZrTi7O24", "space_group": "I4mm", "property": "band gap", "method": {"name": "HSE06, without phonons or spin–orbit coupling, but for the values that name the coupling", "program": "dft", "known_error": "In our tests on 25 oxides of early transition metals to which it gave 2 to 4 eV, HSE06 missed the measured gap, mostly an edge of absorption, by 0.4 eV on average, and was usually too wide."}, "notes": ["Whether the gap is direct is left open, since the calculated cell is nearly 8 copies of a smaller one, whose bands it folds together."], "values": {"band_gap_eV": 3.34, "gap_type": null, "least_direct_gap_eV": null, "band_gap_with_spin_orbit_eV": 3.34}, "structure": {"cell": {"a": 8.01, "c": 16.438}, "sites": [["Ba", "8c", 0.2455, 0.2455, 0], ["Ba", "8c", 0.2481, 0.2481, 0.2528], ["Zr", "2a", 0, 0, 0.6266], ["Ti", "2a", 0, 0, 0.1312], ["Ti", "2a", 0, 0, 0.3795], ["Ti", "2a", 0, 0, 0.8773], ["Ti", "4b", 0, 0.5, 0.1321], ["Ti", "4b", 0, 0.5, 0.381], ["O", "2a", 0, 0, 0.2433], ["O", "2a", 0, 0, 0.4918], ["O", "2a", 0, 0, 0.7503], ["O", "2a", 0, 0, 0.9914], ["O", "4b", 0, 0.5, 0.2431], ["O", "4b", 0, 0.5, 0.4911], ["O", "8d", 0.2487, 0, 0.1222], ["O", "8d", 0.2489, 0, 0.3712], ["O", "8d", 0.2512, 0, 0.8719], ["O", "8d", 0.2592, 0, 0.6199]], "relaxed_in": "r²SCAN", "starting_structure": "an ordered model of a disordered alloy, made by putting other elements into a structure from the Materials Project or the Crystallography Open Database and relaxing it with the learned potential PET-OMat"}, "ground_state": {"method": "r²SCAN", "program": "dft", "energy_above_hull_meV_per_atom": 5, "band_gap_eV": 2.25, "magnetic_order": "none"}, "notes_on_the_results": {"notes": ["Spin–orbit coupling doesn't change the gap in r²SCAN on this structure, and so is taken not to change HSE06's."]}, "run_times": {"this_property": ["HSE06 single point with band energies (40 atoms, 16 k-points, bands at 2 k-points): 90 s on 16 vCPUs (AMD EPYC).", "r²SCAN+SOC single point with band energies (40 atoms, 16 k-points, with a search for the band edges over many further k-points): 3.3 min on 16 vCPUs (AMD EPYC).", "Together these used 77 vCPU-minutes.", "Of these, the runs added for a study of the band edges with spin–orbit coupling (methods run: r²SCAN+SOC) used 53 vCPU-minutes.", "A calculation may also rest on runs that weren't added for it."]}}